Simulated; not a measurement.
{"formula": "ZrS2", "space_group": "P-3m1", "property": "the electronic and static permittivities, Born charges and optical vibrations at Γ", "method": {"name": "the dielectric response, starting from the crystal as relaxed in LDA", "program": "our DFT code", "run_in": "LDA", "as_run": ["Our DFT code calculated the response to a field and the vibrations at Γ by perturbation theory in LDA, for the relaxed crystal. The k-mesh may be coarse for the vibrations. It wasn't refined further, since a small error in their forces would change the static permittivity by under 4%."], "by_quantity": ["birefringence: LDA, of the electrons alone, at long wavelengths; in size", "refractive index: LDA, of the electrons alone, at long wavelengths"], "in_general": "Perturbation theory gives the electronic permittivity and, except in most magnets, the Born charges. Where it can't take the ground state's functional, another stands in. Harmonic vibrations give the ions' part. Against measurements, r²SCAN's electronic permittivity was typically 5% off (HSE06's 2%), at worst 31% high or 66% low, and the top frequency 3%. Across 120 crystals, r²SCAN's static permittivity was typically 4% off below 20, and 21% above. Our DFT code gives the electrons' response and force constants. A repeat uses VASP. Our own scripts take slopes where runs give only forces or Berry phases, impose symmetry and sum rules, find the modes, and apply Gonze and Lee's formulas.", "caveats": ["In our tests r²SCAN's ε∞ was 7% above measurement in GaAs, but 29% in Cu₂O, whose band edge has d states."]}, "notes": ["Our DFT code calculated the response to a field and the vibrations at Γ by perturbation theory in LDA, for the relaxed crystal. The k-mesh may be coarse for the vibrations. It wasn't refined further, since a small error in their forces would change the static permittivity by under 4%."], "caution": "Some of these results are doubtful; see the notes after them.", "values": {"electronic_permittivity": 11.3, "static_permittivity": 36.9, "refractive_index": 3.361, "birefringence": 0.894, "lowest_optical_vibration_at_Γ_in_cm⁻¹": 165, "highest_vibration_at_Γ_without_the_longitudinal_shift_in_cm⁻¹": 326, "highest_vibration_at_Γ_with_the_longitudinal_shift_in_cm⁻¹": 347}, "structure": {"cell": {"a": 3.595, "c": 5.653}, "sites": [["Zr", "1a", 0, 0, 0], ["S", "2d", "1/3", "2/3", 0.2568]], "relaxed_in": "LDA", "starting_structure": "a calculated one from the Materials Project"}, "notes_on_the_results": {"notes": ["Electronic permittivity ε∞, with the ions held: 13.20 in the plane of a and b and 7.50 along c, with a mean of 11.30. Well below the gap and above the vibrations, the mean gives a refractive index of 3.361, and the birefringence is 0.894, with the lower index for a field along c. In LDA, whose gaps are usually too narrow, the least direct gap is only 1.30 eV, so the index and the figures that follow from it may be too large. In our tests r²SCAN's ε∞ was 7% above measurement in GaAs, but 29% in Cu₂O, whose band edge has d states.", "Born charges in e, as means over directions: Zr +5.45 (principal values +2.23, +7.06 and +7.06), S −2.72 (principal values −3.53, −3.53 and −1.12).", "Static permittivity, with the ions free and the cell held: 51.2 in the plane of a and b and 8.47 along c, with a mean of 36.9. Of the 25.6 that the ions add to the mean, 25.3 comes from the vibration at 165 cm⁻¹ (kinetic energy 59% S and 41% Zr). The polar vibrations' mean frequency, weighted by what each adds and taken over inverse squares, is 165 cm⁻¹.", "Optical vibrations at Γ, without the longitudinal shift, in cm⁻¹: 165* (×2), 255 (×2), 321, 326*. Those marked * are infrared-active. The lowest one's kinetic energy is 59% S and 41% Zr, and the highest one's 59% S and 41% Zr. With the field that a long polar wave brings, the highest frequency in any direction is 347 cm⁻¹."], "on_the_method": {"caveats": ["In LDA, whose gaps are usually too narrow, the least direct gap is only 1.30 eV, so the index and the figures that follow from it may be too large."]}}, "run_times": {"this_calculation": ["Our DFT code, LDA DFPT Γ-point phonons, permittivity and Born charges with their ground state (3 atoms, 450 k-points, 2,112-point k-mesh for the field's response in a reduced basis): 84 s on 4 vCPUs (AMD EPYC)."]}}